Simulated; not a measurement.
{"formula": "NaBaIrH6", "space_group": "F-43m", "property": "phonon spectrum", "method": {"name": "harmonic phonons by finite displacements in r²SCAN", "program": "The DFT code for the forces and phonopy 4.13 for the interpolation, with our own scripts for the force constants and sums", "known_error": "In our tests of r²SCAN on insulators without moments, the highest optical frequency at Γ, without any longitudinal shift, was typically 1.3% from the measured one (91 crystals) and the entropy at 298 K 1.2% (62), with nine in ten within about 6 and 4%, but one soft polar mode was 30% too low."}, "notes": ["The force constants are from frozen waves at 8 distinct wavevectors, on a superlattice that is at least 22 Å across.", "The LO–TO splitting is from Born charges and ε∞ found by perturbation theory with r²SCAN.", "The sums over the modes are given whether or not the crystal survives to each temperature, and leave out anharmonicity and thermal expansion.", "An instability between the calculated wavevectors could be missed, as could a weak one to a uniform strain.", "The Debye temperature is that of a Debye spectrum with the same mean frequency, and can lie far from the usual one, which rests on the sound waves.", "The dispersion's lines are in the reciprocal axes of the conventional cell, and run from Γ up to the wave that doubles the primitive cell. At ζ = 0 the longitudinal modes have their shift for that direction.", "The values leave out spin–orbit coupling.", "The remaining notes are on the crystal's structure and ground state.", "The gap in r²SCAN is typically 20 to 30% too narrow, by our tests.", "With spin–orbit coupling a gap in r²SCAN is usually too narrow, so it needn't be nearer the real one than the gap without."], "structure": {"cell": {"a": 7.789}, "sites": [["Na", "4a", 0, 0, 0], ["Ba", "4b", 0.5, 0.5, 0.5], ["Ir", "4c", 0.25, 0.25, 0.25], ["H", "24g", 0.0351, 0.25, 0.25]], "relaxed_in": "r²SCAN", "starting_structure": "a calculated one from the Materials Project"}, "values": {"has_imaginary_modes": false, "highest_frequency_cm-1": 2038, "optical_frequencies_at_gamma_cm-1": [102, 102, 102, 124, 124, 124, 389, 389, 389, 755, 755, 755, 873, 873, 873, 939, 939, 939, 1667, 1667, 1667, 2021, 2021, 2038], "frequencies_at_zone_boundary_cm-1": {"X": [44, 44, 78, 102, 102, 108, 124, 124, 164, 398, 410, 410, 753, 753, 759, 874, 874, 878, 943, 943, 947, 1660, 1660, 1682, 2019, 2029, 2037], "L": [45, 45, 94, 106, 106, 114, 116, 116, 141, 392, 407, 407, 751, 751, 764, 873, 876, 876, 941, 941, 948, 1638, 1638, 1742, 2023, 2023, 2037]}, "dispersion_cm-1": {"(ζ, 0, 0)": {"ζ = 0": [0, 0, 0, 102, 102, 121, 124, 124, 163, 389, 389, 389, 755, 755, 761, 873, 873, 873, 939, 939, 939, 1667, 1667, 1734, 2021, 2021, 2038], "ζ = 1/2": [31, 31, 68, 102, 102, 106, 124, 124, 163, 394, 399, 399, 754, 754, 760, 874, 874, 875, 941, 941, 943, 1664, 1664, 1711, 2020, 2025, 2038], "ζ = 1": [44, 44, 78, 102, 102, 108, 124, 124, 164, 398, 410, 410, 753, 753, 759, 874, 874, 878, 943, 943, 947, 1660, 1660, 1682, 2019, 2029, 2037]}, "(ζ, ζ, 0)": {"ζ = 0": [0, 0, 0, 102, 102, 121, 124, 124, 163, 389, 389, 389, 755, 755, 761, 873, 873, 873, 939, 939, 939, 1667, 1667, 1734, 2021, 2021, 2038], "ζ = 1/2": [46, 53, 78, 103, 105, 108, 114, 128, 150, 394, 404, 407, 751, 755, 760, 873, 875, 876, 941, 942, 946, 1637, 1668, 1718, 2023, 2023, 2037], "ζ = 1": [44, 44, 78, 102, 102, 108, 124, 124, 164, 398, 410, 410, 753, 753, 759, 874, 874, 878, 943, 943, 947, 1660, 1660, 1682, 2019, 2029, 2037]}, "(ζ, ζ, ζ)": {"ζ = 0": [0, 0, 0, 102, 102, 121, 124, 124, 163, 389, 389, 389, 755, 755, 761, 873, 873, 873, 939, 939, 939, 1667, 1667, 1734, 2021, 2021, 2038], "ζ = 1/4": [32, 32, 60, 104, 104, 118, 120, 120, 155, 390, 398, 398, 753, 753, 762, 873, 874, 874, 940, 940, 943, 1653, 1653, 1738, 2022, 2022, 2038], "ζ = 1/2": [45, 45, 94, 106, 106, 114, 116, 116, 141, 392, 407, 407, 751, 751, 764, 873, 876, 876, 941, 941, 948, 1638, 1638, 1742, 2023, 2023, 2037]}}, "density_of_states": {"bin_width_cm-1": 200, "percent_of_modes": [33, 5, 6, 11, 22, 0, 0, 0, 11, 0, 11]}, "mean_frequency_cm-1": 774, "mean_frequency_by_element_cm-1": {"Na": 112, "Ba": 100, "Ir": 109, "H": 1108}, "debye_temperature_of_the_mean_frequency_K": 1486, "widest_gap_cm-1": 689, "branch_groups": [{"branches": 8, "range_cm-1": [0, 133], "kinetic_energy_percent": {"Ir": 35, "Ba": 33, "Na": 31}}, {"branches": 1, "range_cm-1": [141, 164], "kinetic_energy_percent": {"Na": 48, "Ba": 37, "Ir": 14}}, {"branches": 3, "range_cm-1": [389, 411], "kinetic_energy_percent": {"H": 100}}, {"branches": 3, "range_cm-1": [751, 764], "kinetic_energy_percent": {"H": 99}}, {"branches": 3, "range_cm-1": [873, 878], "kinetic_energy_percent": {"H": 100}}, {"branches": 3, "range_cm-1": [939, 948], "kinetic_energy_percent": {"H": 99}}, {"branches": 3, "range_cm-1": [1637, 1742], "kinetic_energy_percent": {"H": 99}}, {"branches": 2, "range_cm-1": [2019, 2029], "kinetic_energy_percent": {"H": 100}}, {"branches": 1, "range_cm-1": [2037, 2038], "kinetic_energy_percent": {"H": 100}}], "zero_point_energy_meV_per_atom": 144.0, "vibrational_free_energy_meV_per_atom": {"50 K": 144, "100 K": 141, "200 K": 130, "298 K": 115, "600 K": 43, "1000 K": -96}, "vibrational_entropy_J_per_K_mol_atoms": {"50 K": 2.8, "100 K": 7.0, "200 K": 12.9, "298 K": 17.4, "600 K": 28.1, "1000 K": 38.3}, "isochoric_heat_capacity_J_per_K_mol_atoms": {"50 K": 4.5, "100 K": 7.3, "200 K": 10.1, "298 K": 12.6, "600 K": 18.1, "1000 K": 21.5}, "isochoric_specific_heat_at_298_K_J_per_g_K": 0.317, "mean_on_site_force_constant_N_per_m": {"Na": 18, "Ba": 101, "Ir": 508, "H": 92}, "rms_displacement_along_one_axis_at_298_K_Å": {"Na": 0.187, "Ba": 0.11, "Ir": 0.108, "H": 0.183}, "rms_displacement_along_one_axis_at_0_K_Å": {"Na": 0.084, "Ba": 0.039, "Ir": 0.036, "H": 0.145}}, "ground_state": {"method": "r²SCAN", "program": "dft", "energy_above_hull_meV_per_atom": 0, "magnetic_order": "none"}, "notes_on_the_results": {"notes": ["The optical frequencies at Γ are without the shift of the longitudinal modes, which takes none above the highest.", "The zone's boundary is listed only where a wave doubles the cell. The softest mode there has 47% of its kinetic energy on Ir, 35% on Ba and 16% on Na, and moves the atoms mostly across the wavevector. Na moves furthest."]}, "run_times": {"this_property": ["r²SCAN single point, 55 runs: from 8 s (9 atoms, 4×4×4 k-mesh) to 25 s (36 atoms, 16 k-points) on 4 vCPUs (AMD EPYC), summing to 17 min.", "r²SCAN DFPT permittivity and Born charges with their ground state (9 atoms, 4×4×4 k-mesh, further k-points of its own for the field's response): 10 s on 4 vCPUs (AMD EPYC).", "phonopy, phonon spectrum and thermal properties from given force constants (9 atoms): 3 s on 4 vCPUs (AMD EPYC).", "phonopy, phonon density of states from given force constants (9 atoms): 3 s on 4 vCPUs (AMD EPYC).", "phonopy, phonon dispersion from given force constants (9 atoms): 1 s on 4 vCPUs (AMD EPYC).", "Together these used 69 vCPU-minutes."]}}